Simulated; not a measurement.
{"material": "amorphous SiO₂/largely crystalline HfO₂ with an oxide layer of 75% V and 25% Ge", "family": "dipole layers between amorphous silica and largely crystalline hafnia", "design": {"dopant": "Ge", "codopant": "V", "share": 75}, "added_cations_1e14_per_cm2": {"Ge": 1.81, "V": 5.44}, "method": "Learned potentials made this structure. NEP89 quenched the two films, and PET-MAD relaxed them, and then, with every mass set to 25 u, melted the middle of the stack at 5000 K, held it at 3200 K for 4.5 ps, cooled it to 1400 K in 9 ps and then to 100 K, and relaxed it. r²SCAN at 500 eV (PAW, Γ point, dipole correction) then relaxed it for up to 12 steps, towards 0.12 eV/Å. Atoms tagged 0 stayed where the potentials put them, and those tagged 2 moved as one body. The undoped stacks' and crystalline oxides' values were calculated beforehand in the DFT code, with the same PAW files. A threshold shift is the vacuum step of a blank, which is the same stack with a layer of HfO₂, less this stack's.", "check_against_measurements": "This method missed its check: for six elements, differences between mean shifts were 0.32 V off, where 0.25 was allowed and predicting no change gives 0.44. That supports a large change's direction, and not its size. The other quantities are unchecked. No measured shift was compared for Ge. No measured shift was compared for V.", "limits": "There is no silicon channel, gate metal or fixed charge, and the layer was put at the interface by hand. The potentials have no explicit long-range electrostatics. PET-MAD's energies favour large dipoles more than r²SCAN's do, so it probably exaggerates differences between layers. The slab's free faces can set its gap. The melt's height is fixed by an assumed volume for each oxide, which the added thickness mostly repeats.", "note": "This is one small glass. Its step scatters from glass to glass by 0.6 to 1.2 V, depending on the layer, so only the mean of many is a prediction. A state's shares are as the DFT code divides it among the atoms, and another division would give other shares.", "zero_of_the_shifts": "The blank only adds HfO₂ to HfO₂, which should shift nothing, yet its vacuum step lies 0.26 ± 0.05 V from that of the stack with no layer, for an unknown cause. So the zero of these shifts is unsure by about that much, and those from the blank were mostly more negative than the measured ones.", "threshold_shift_of_all_cells_V": {"mean": -0.283, "standard_error": 0.065, "cells": 126, "mean_from_the_stack_with_no_layer": -0.012}, "r2SCAN": {"vacuum_step_hafnia_less_silica_eV": -1.863, "slab_gap_eV": 2.406, "highest_filled_state_shares": {"O": 0.95, "Si": 0.0, "Hf": 0.05, "V": 0.0, "Ge": 0.0}, "lowest_empty_state_shares": {"O": 0.25, "Si": 0.0, "Hf": 0.04, "V": 0.71, "Ge": 0.0}, "threshold_shift_V": 0.435, "largest_force_left_eV_per_angstrom": 0.075, "dopants": {"Ge": {"effective_coordination_number": 4.41, "oxygen_bond_angstrom": 1.785, "share_of_its_oxygens_on_Si": 0.38, "share_of_its_oxygens_on_Hf": 0.25}, "V": {"effective_coordination_number": 3.67, "oxygen_bond_angstrom": 1.722, "share_of_its_oxygens_on_Si": 0.08, "share_of_its_oxygens_on_Hf": 0.67}}, "Si_O_Si_bridges": 45, "oxygens_on_one_Si": 6, "O_O_bonds": 0}, "structure_from_the_learned_potentials": {"cell_angstrom": [10.5, 10.5, 30.0], "elements": "O Si Si Si O O O Si O O O Si Si O Si O Si Si Si O Si O O Si O O O Si Si O O O O O Si O O Si O O Si O O O O Si O O Si O O O O Si O Si O O O Si Si O O Si O O O O O O O O O O O O O O O Hf O O O Hf O O O Hf O O Hf O Hf O O O O Hf O O O Hf O O Hf O O Hf Hf Hf O O O Hf O Hf O O O O O Hf Hf Hf Hf O O O Hf Hf O O Hf O O O Hf Hf Hf O Hf O O O O V V O O O O O O V O O O O O Ge O O O O O Ge V V O O V", "tags": "001111000001101110010001101001100011101001111100110101001111100011011110122121111112121212212111211222211221211221212212121221111222122211212221111111111111111111111111111", "positions_angstrom": [[3.377, 3.662, 5.964], [4.443, 4.417, 6.948], [7.237, 6.666, 9.072], [3.997, 1.963, 11.869], [7.98, 7.088, 12.19], [10.48, 2.863, 11.923], [4.053, 10.207, 8.412], [3.452, 9.07, 7.41], [10.32, 10.194, 5.777], [0.429, 7.787, 7.06], [9.6, 4.135, 7.275], [3.757, 8.722, 11.957], [4.892, 10.278, 9.806], [0.727, 4.237, 5.32], [3.138, 4.783, 14.704], [4.16, 0.792, 10.792], [0.847, 8.019, 11.386], [1.226, 7.245, 8.409], [0.24, 4.218, 8.394], [3.606, 4.781, 13.162], [5.361, 7.169, 6.892], [0.87, 9.965, 8.232], [9.397, 2.346, 5.286], [8.441, 8.356, 11.273], [0.812, 1.328, 10.014], [4.699, 8.564, 6.505], [8.145, 1.986, 10.842], [9.644, 3.925, 5.688], [10.428, 0.563, 8.907], [2.204, 8.865, 11.496], [9.052, 10.475, 9.477], [4.219, 6.012, 6.825], [7.773, 5.666, 7.92], [6.551, 6.678, 5.9], [1.305, 2.454, 11.08], [4.564, 3.222, 11.032], [9.852, 3.828, 9.704], [0.819, 9.331, 6.732], [4.654, 1.786, 13.338], [2.749, 7.837, 8.247], [1.814, 3.294, 6.166], [8.22, 7.791, 9.726], [2.394, 1.941, 12.133], [3.944, 9.721, 13.18], [5.97, 5.439, 12.607], [4.43, 5.766, 12.204], [6.019, 4.172, 6.555], [0.948, 5.666, 8.505], [7.787, 0.457, 10.37], [6.398, 0.342, 9.53], [9.992, 1.498, 7.654], [9.95, 8.762, 11.707], [1.41, 1.772, 5.756], [3.652, 4.123, 10.023], [2.364, 9.515, 6.281], [7.235, 5.285, 6.41], [4.08, 7.281, 12.582], [2.092, 3.658, 10.268], [0.659, 7.658, 9.843], [9.152, 3.268, 11.081], [7.328, 5.644, 11.789], [4.112, 3.984, 8.472], [5.928, 7.349, 8.42], [10.37, 1.303, 6.072], [6.834, 5.665, 10.253], [4.278, 4.618, 15.836], [1.483, 3.366, 7.764], [7.643, 9.766, 11.485], [4.765, 8.898, 10.673], [8.373, 4.415, 11.912], [3.923, 5.6, 10.648], [8.346, 4.826, 5.294], [8.686, 1.524, 21.11], [3.308, 5.301, 22.896], [10.307, 0.05, 22.893], [6.934, 0.0, 19.866], [6.807, 7.829, 22.706], [8.95, 9.244, 20.324], [6.167, 9.842, 17.484], [3.283, 7.785, 20.495], [4.876, 9.155, 20.702], [1.408, 1.537, 21.117], [3.194, 1.006, 19.185], [10.308, 3.827, 24.282], [3.306, 6.26, 19.158], [8.556, 2.534, 24.653], [4.987, 6.527, 20.992], [1.558, 1.164, 23.176], [1.53, 3.638, 17.245], [5.057, 7.786, 24.661], [3.308, 3.826, 24.278], [3.621, 2.071, 16.658], [5.059, 1.163, 23.176], [9.545, 7.398, 18.717], [3.019, 8.933, 16.055], [5.862, 2.06, 18.692], [3.306, 2.575, 22.692], [8.232, 9.13, 18.327], [5.301, 7.539, 16.159], [1.561, 4.974, 24.712], [3.308, 0.048, 22.89], [8.558, 6.419, 23.193], [1.557, 2.533, 24.646], [1.042, 6.789, 17.401], [1.69, 4.934, 18.624], [8.558, 10.23, 24.71], [10.308, 5.303, 22.9], [6.87, 8.718, 20.849], [10.307, 9.083, 24.288], [4.977, 3.296, 17.179], [6.431, 2.324, 16.017], [5.058, 2.532, 24.648], [10.3, 2.579, 22.694], [8.298, 5.593, 19.327], [5.058, 4.973, 24.711], [10.368, 7.817, 20.571], [10.299, 7.83, 22.707], [8.555, 7.787, 24.668], [8.716, 8.165, 16.526], [6.806, 2.577, 22.693], [3.728, 3.904, 18.81], [8.557, 1.166, 23.178], [6.879, 2.203, 20.507], [5.06, 6.415, 23.189], [6.809, 3.826, 24.281], [7.002, 7.76, 19.145], [5.011, 1.328, 21.068], [10.217, 4.833, 19.353], [4.936, 0.128, 19.195], [3.308, 9.082, 24.285], [6.81, 5.302, 22.898], [1.559, 10.229, 24.706], [10.286, 2.9, 20.577], [5.057, 10.228, 24.707], [1.555, 7.787, 24.66], [8.56, 4.975, 24.714], [1.819, 8.638, 17.628], [3.157, 2.435, 20.519], [6.808, 9.081, 24.287], [1.691, 3.862, 20.358], [1.558, 6.416, 23.19], [6.809, 0.048, 22.893], [3.305, 7.826, 22.704], [8.627, 6.634, 21.064], [8.338, 0.569, 17.325], [4.837, 5.146, 19.776], [0.928, 6.912, 14.236], [10.079, 6.192, 15.165], [2.039, 3.6, 14.68], [10.272, 1.898, 18.8], [5.061, 10.45, 15.475], [1.577, 8.705, 19.663], [7.623, 0.294, 14.785], [6.769, 0.666, 16.05], [0.915, 6.771, 12.463], [0.249, 1.717, 16.107], [8.567, 5.559, 17.236], [3.844, 8.869, 18.358], [6.171, 5.113, 18.733], [1.994, 2.401, 15.943], [8.12, 3.791, 20.185], [5.114, 3.888, 20.853], [2.264, 0.888, 14.902], [2.383, 6.236, 14.912], [1.556, 6.722, 21.133], [3.837, 0.528, 14.296], [10.043, 0.978, 17.424], [4.67, 8.901, 16.604], [0.2, 9.881, 17.634], [0.87, 8.436, 14.665], [9.628, 6.758, 16.776]]}, "structure_after_r2SCAN": {"cell_angstrom": [10.5, 10.5, 30.0], "elements": "O Si Si Si O O O Si O O O Si Si O Si O Si Si Si O Si O O Si O O O Si Si O O O O O Si O O Si O O Si O O O O Si O O Si O O O O Si O Si O O O Si Si O O Si O O O O O O O O O O O O O O O Hf O O O Hf O O O Hf O O Hf O Hf O O O O Hf O O O Hf O O Hf O O Hf Hf Hf O O O Hf O Hf O O O O O Hf Hf Hf Hf O O O Hf Hf O O Hf O O O Hf Hf Hf O Hf O O O O V V O O O O O O V O O O O O Ge O O O O O Ge V V O O V", "tags": "001111000001101110010001101001100011101001111100110101001111100011011110122121111112121212212111211222211221211221212212121221111222122211212221111111111111111111111111111", "positions_angstrom": [[3.377, 3.662, 5.964], [4.443, 4.417, 6.948], [7.229, 6.656, 9.074], [3.984, 1.912, 11.884], [7.932, 7.07, 12.205], [10.482, 2.865, 11.928], [4.053, 10.207, 8.412], [3.452, 9.07, 7.41], [10.32, 10.194, 5.777], [0.429, 7.787, 7.06], [9.6, 4.135, 7.275], [3.762, 8.647, 11.995], [4.865, 10.242, 9.826], [0.727, 4.237, 5.32], [3.116, 4.678, 14.787], [4.1, 0.731, 10.813], [0.839, 7.943, 11.421], [1.226, 7.245, 8.409], [0.24, 4.218, 8.394], [3.629, 4.704, 13.257], [5.361, 7.169, 6.892], [0.87, 9.965, 8.232], [9.397, 2.346, 5.286], [8.431, 8.327, 11.291], [0.805, 1.306, 10.033], [4.699, 8.564, 6.505], [8.151, 1.968, 10.86], [9.644, 3.925, 5.688], [10.428, 0.563, 8.907], [2.191, 8.785, 11.605], [9.046, 10.472, 9.475], [4.219, 6.012, 6.825], [7.773, 5.666, 7.92], [6.551, 6.678, 5.9], [1.303, 2.434, 11.093], [4.57, 3.154, 11.029], [9.854, 3.81, 9.7], [0.819, 9.331, 6.732], [4.651, 1.712, 13.35], [2.749, 7.837, 8.247], [1.814, 3.294, 6.166], [8.217, 7.772, 9.743], [2.385, 1.932, 12.16], [3.999, 9.636, 13.221], [5.973, 5.353, 12.622], [4.425, 5.684, 12.266], [6.019, 4.172, 6.555], [0.948, 5.666, 8.505], [7.789, 0.439, 10.386], [6.374, 0.318, 9.587], [9.992, 1.498, 7.654], [9.946, 8.693, 11.738], [1.41, 1.772, 5.756], [3.661, 4.077, 10.03], [2.364, 9.515, 6.281], [7.235, 5.285, 6.41], [4.104, 7.21, 12.62], [2.1, 3.618, 10.267], [0.685, 7.652, 9.86], [9.155, 3.255, 11.078], [7.309, 5.618, 11.787], [4.112, 3.984, 8.472], [5.928, 7.349, 8.42], [10.37, 1.303, 6.072], [6.806, 5.66, 10.255], [4.222, 4.469, 15.951], [1.483, 3.366, 7.764], [7.664, 9.752, 11.508], [4.734, 8.855, 10.687], [8.382, 4.415, 11.893], [3.905, 5.53, 10.714], [8.346, 4.826, 5.294], [8.546, 1.227, 21.174], [3.158, 4.988, 22.969], [10.157, -0.264, 22.966], [6.804, -0.366, 19.914], [6.657, 7.515, 22.778], [8.802, 8.922, 20.418], [6.081, 9.588, 17.514], [3.151, 7.489, 20.595], [4.739, 8.837, 20.76], [1.27, 1.221, 21.187], [3.079, 0.723, 19.228], [10.158, 3.514, 24.354], [3.187, 5.982, 19.244], [8.406, 2.22, 24.726], [4.872, 6.226, 21.062], [1.407, 0.85, 23.248], [1.409, 3.452, 17.307], [4.907, 7.472, 24.734], [3.158, 3.512, 24.351], [3.53, 1.929, 16.754], [4.909, 0.849, 23.248], [9.43, 7.112, 18.789], [2.88, 8.772, 16.099], [5.745, 1.762, 18.764], [3.156, 2.261, 22.765], [8.102, 8.859, 18.401], [5.174, 7.398, 16.044], [1.411, 4.66, 24.785], [3.157, -0.266, 22.962], [8.408, 6.106, 23.266], [1.407, 2.22, 24.719], [0.936, 6.542, 17.48], [1.548, 4.683, 18.732], [8.408, 9.916, 24.782], [10.158, 4.99, 22.973], [6.731, 8.342, 20.894], [10.157, 8.769, 24.361], [4.923, 3.112, 17.275], [6.376, 2.148, 16.144], [4.908, 2.218, 24.72], [10.15, 2.265, 22.767], [8.164, 5.311, 19.358], [4.908, 4.659, 24.784], [10.229, 7.515, 20.633], [10.149, 7.516, 22.779], [8.405, 7.473, 24.74], [8.624, 7.909, 16.601], [6.656, 2.263, 22.766], [3.58, 3.628, 18.919], [8.407, 0.853, 23.251], [6.744, 1.902, 20.571], [4.91, 6.101, 23.262], [6.659, 3.512, 24.354], [6.891, 7.42, 19.161], [4.876, 1.018, 21.131], [10.078, 4.579, 19.473], [4.812, -0.172, 19.252], [3.158, 8.768, 24.357], [6.66, 4.988, 22.97], [1.409, 9.915, 24.779], [10.14, 2.612, 20.656], [4.906, 9.915, 24.78], [1.405, 7.473, 24.732], [8.409, 4.661, 24.786], [1.752, 8.378, 17.705], [3.008, 2.125, 20.587], [6.658, 8.767, 24.36], [1.54, 3.548, 20.438], [1.408, 6.102, 23.262], [6.658, -0.265, 22.966], [3.155, 7.513, 22.777], [8.452, 6.345, 21.126], [8.276, 0.312, 17.413], [4.689, 4.837, 19.85], [0.863, 6.756, 14.249], [10.03, 6.017, 15.211], [2.008, 3.502, 14.764], [10.2, 1.635, 18.868], [4.948, 10.353, 15.575], [1.478, 8.406, 19.75], [7.52, 0.104, 14.895], [6.681, 0.474, 16.167], [0.88, 6.657, 12.467], [0.226, 1.476, 16.193], [8.496, 5.277, 17.284], [3.766, 8.605, 18.364], [5.996, 4.786, 18.757], [1.938, 2.259, 15.991], [7.958, 3.497, 20.216], [4.976, 3.599, 20.944], [2.244, 0.803, 14.885], [2.329, 6.125, 14.967], [1.409, 6.405, 21.203], [3.825, 0.46, 14.304], [9.988, 0.722, 17.483], [4.55, 8.732, 16.582], [0.143, 9.632, 17.719], [0.771, 8.278, 14.658], [9.546, 6.502, 16.832]]}, "run_times": ["melt and quench of 2 cells with the learned potential PET-MAD, 64 runs (171 atoms): 2,425 to 5,981 s each on 4 vCPUs (AMD EPYC, Intel Xeon).", "r²SCAN relaxation, 128 runs (171 atoms): 120 to 1,253 s each on 16 vCPUs (AMD EPYC, Intel Xeon).", "HSE06 single point, 4 runs (171 atoms): 640 to 1,909 s each on 16 vCPUs (AMD EPYC, Intel Xeon)."]}